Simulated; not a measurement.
{"formula": "V3Mo6Cr2", "space_group": "C2/m", "property": "electric field gradients and quadrupole couplings", "method": {"name": "r²SCAN", "program": "dft", "known_error": "In our tests on 74 crystals, none a known magnet or with a U, 83 quadrupole couplings lay typically 10% from the measured ones, but small ones can be far off, and in four salts with nearly degenerate d orbitals Fe's Mössbauer splittings were mostly 1.6 to 3 times too large."}, "notes": ["The gradients are those of the magnetic state, whose order, uneven filling of the orbitals or slight distortion can give a site a gradient or an asymmetry that the structure's symmetry forbids. An NQR line leaves out the hyperfine field of that order, which would split it.", "The remaining notes are on the crystal's structure and ground state.", "r²SCAN puts the magnetic metals Cr, Fe and Co too low in energy beside many of their compounds, so one that has been made can seem unstable, most of all where that element is among its competing phases.", "r²SCAN can give a metal moments that are too large, or that the real one lacks, and can choose the wrong order."], "caution": "Some of these results are doubtful; see the notes after them.", "structure": {"cell": {"a": 27.618, "b": 4.334, "c": 2.669, "beta": 93.77}, "sites": [["V", "2a", 0, 0, 0], ["V", "4i", 0.1806, 0, 0.4564], ["Mo", "4i", 0.089, 0, 0.7357], ["Mo", "4i", 0.2731, 0, 0.1784], ["Mo", "4i", 0.3648, 0, 0.9125], ["Cr", "4i", 0.4575, 0, 0.6346]], "relaxed_in": "r²SCAN", "starting_structure": "a calculated one from the Alexandria database"}, "values": {"sites": null}, "ground_state": {"method": "r²SCAN", "program": "dft", "energy_above_hull_meV_per_atom": 75, "magnetic_order": "antiferromagnetic"}, "notes_on_the_results": {"notes": ["The gradients are for atoms at rest. Vzz is the tensor's principal value of largest size, in 10²¹ V/m², and η its asymmetry. C_Q is the size of eQVzz/h, for ⁵¹V, which has spin 7/2 and Q = −52 mb (Stone, IAEA, INDC(NDS)-0833, 2021). A site's number counts its element's sites in the structure's order. None is given as a value, since a gradient at V didn't settle.", "At V1, Vzz = −1.11 at 65° to its shortest bond (to Mo) and η = 0.65, so ⁵¹V has C_Q = 1.40 MHz and its highest NQR line at 0.286 MHz.", "The gradient at V2 didn't settle, since its Vzz of about +0.11 changes by 0.07 on a coarser mesh of k-points.", "By Löwdin's projections, V1's d orbitals hold 3.92 electrons, and dxy + dx²−y² − (dxz + dyz)/2 − dz² is −0.04, with z along the axis of Vzz. These counts move charge from anions to cations, so they compare only between sites with like neighbours, and to about 0.03 electron. A positive imbalance makes Vzz more positive, but uneven p orbitals, which aren't counted, often outweigh it.", "Vzz at other sites: Mo1 −1.56, Mo2 −0.61, Mo3 +1.33, Cr +0.63. Vzz at Mo2 is unsure, since it changes much with the k-points.", "At another element's site that isn't called unsure, a coarser mesh of k-points may change the gradient by up to a quarter, or by 0.04 × 10²¹ V/m² where it is small."]}, "run_times": {"this_property": ["r²SCAN single point with electric field gradients, 2 runs (22 atoms, spin-polarised): 1.7 min (324 k-points) and 2.3 min (630 k-points) on 16 vCPUs (AMD EPYC).", "r²SCAN single point (22 atoms, 324 k-points, spin-polarised): 1.8 min on 16 vCPUs (AMD EPYC).", "Together these used 92 vCPU-minutes."]}}